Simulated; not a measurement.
{"formula": "ScCu2Zn9", "space_group": "P6/mmm", "property": "Bader charges", "method": {"name": "r²SCAN, with Bader's analysis of the density", "program": "our DFT code", "known_error": "In our tests on over 100 crystals, our DFT code's and VASP's mean charges of an element differed by 0.01 e in the median, and by about 0.3 e at most, in perchlorates, where our DFT code's match a calculation with all the electrons."}, "notes": ["Sites are numbered by element in the order of the structure's list, and are given only where an element's atoms differ by 0.05 e or more.", "A Bader charge is not an oxidation state: in a salt it's usually smaller, and in an alloy it also counts how the atoms share the space.", "Our own script averages the atoms' charges, and gives any maximum of the density on a bond between two like atoms of a non-metal or metalloid to those atoms.", "Electrons between the atoms, as in an electride, count as an atom's unless the density has a maximum there."], "caution": "The crystal's structure or ground state is in some doubt; see the notes after the results.", "values": {"mean_charges_e": {"Sc": 1.36, "Cu": -0.31, "Zn": -0.08}, "charges_of_unlike_sites_e": {"Zn1": 0.06, "Zn2": -0.15}, "mean_basin_volumes_Å3": {"Sc": 12.2, "Cu": 13.4, "Zn": 14.8}}, "structure": {"cell": {"a": 8.355, "c": 2.849}, "sites": [["Sc", "1a", 0, 0, 0], ["Cu", "2c", "1/3", "2/3", 0], ["Zn", "3f", 0.5, 0, 0], ["Zn", "6m", 0.1818, 0.3636, 0.5]], "relaxed_in": "r²SCAN", "starting_structure": "a calculated one from the Alexandria database"}, "ground_state": {"method": "r²SCAN", "program": "our DFT code", "energy_above_hull_meV_per_atom": 60, "magnetic_order": "ferromagnetic"}, "notes_on_the_results": {"notes": ["The remaining notes are on the crystal's structure and ground state.", "Another structure of this formula, one from Alexandria in space group I4_1/amd, lies 57 meV per atom below the crystal.", "DFT often gives a metal weak moments that the real one lacks, so this one's may not be real."]}, "run_times": {"this_property": ["Our DFT code, r²SCAN single point with Bader charges (12 atoms, 612 k-points, spin-polarised): 23 s on 16 vCPUs (AMD EPYC)."]}}